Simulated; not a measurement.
{"formula": "Zr6GaC4", "space_group": "Cmcm", "property": "electric field gradients and quadrupole couplings", "method": {"name": "r²SCAN", "program": "dft", "known_error": "In our tests on 74 crystals, none a known magnet or with a U, 83 quadrupole couplings lay typically 10% from the measured ones, but small ones can be far off, and in four salts with nearly degenerate d orbitals Fe's Mössbauer splittings were mostly 1.6 to 3 times too large."}, "notes": ["The gradients are for atoms at rest. Vzz is the tensor's principal value of largest size. A coupling is the size of eQVzz/h, for the isotope's tabulated quadrupole moment Q (Stone, IAEA, INDC(NDS)-0833, 2021). A site's number counts its element's sites in the structure's order.", "The gradients are those of the magnetic state, whose order, uneven filling of the orbitals or slight distortion can give a site a gradient or an asymmetry that the structure's symmetry forbids. Where it makes a site's atoms differ, the largest is given. An NQR line leaves out the hyperfine field of that order, which would split it."], "caution": "Some of these results are doubtful; see the notes after them.", "structure": {"cell": {"a": 3.387, "b": 11.233, "c": 17.623}, "sites": [["Zr", "4a", 0, 0, 0], ["Zr", "4c", 0, 0.149, 0.25], ["Zr", "8f", 0, 0.2747, 0.578], ["Zr", "8f", 0, 0.4622, 0.1499], ["Ga", "4c", 0, 0.8391, 0.25], ["C", "8f", 0, 0.0892, 0.1226], ["C", "8f", 0, 0.3613, 0.0401]], "relaxed_in": "r²SCAN", "starting_structure": "a calculated one from the Alexandria database"}, "values": {"sites": {"Zr1": {"Vzz_1e21_V_per_m2": -3.39, "asymmetry": 0.41, "isotope": "91Zr", "quadrupole_coupling_size_MHz": 14.4, "highest_NQR_line_MHz": 4.2}, "Zr2": {"Vzz_1e21_V_per_m2": -8.73, "asymmetry": 0.85, "isotope": "91Zr", "quadrupole_coupling_size_MHz": 37.2, "highest_NQR_line_MHz": 10.1}, "Zr3": {"Vzz_1e21_V_per_m2": 5.77, "asymmetry": 0.12, "isotope": "91Zr", "quadrupole_coupling_size_MHz": 24.6, "highest_NQR_line_MHz": 7.35}, "Zr4": {"Vzz_1e21_V_per_m2": null}, "Ga": {"Vzz_1e21_V_per_m2": 4.01, "asymmetry": 0.13, "Vzz_axis": "along a", "isotope": "69Ga", "quadrupole_coupling_size_MHz": 16.6, "highest_NQR_line_MHz": 8.32}, "C1": {"Vzz_1e21_V_per_m2": 0.2, "asymmetry": 0.85}, "C2": {"Vzz_1e21_V_per_m2": -0.93, "asymmetry": 0.38}}}, "ground_state": {"method": "r²SCAN", "program": "dft", "energy_above_hull_meV_per_atom": 0, "magnetic_order": "ferromagnetic", "kind_of_order_is_decided_in_this_method": false}, "notes_on_the_results": {"notes": ["In 10²¹ V/m², Vzz comes out as +2.68 (asymmetry 0.65) at Zr4. That isn't given as a value, since it changes much with the k-points.", "By Löwdin's projections, Ga's p orbital along the axis of Vzz holds 0.80 electrons, and the two across it 0.95 each on average. These counts move charge from anions to cations, so they compare only between sites with like neighbours, and to about 0.03 electron. In our tests an imbalance of under 0.2 electron followed the gradient poorly.", "At Zr1, Zr2, Zr3, C1 and C2, a coarser mesh of k-points may change the gradient by up to a quarter, or by 0.04 × 10²¹ V/m² where it is small.", "Where the asymmetry is near 1, Vzz's sign and axis say little.", "The remaining notes are on the crystal's structure and ground state.", "The magnetic order is undecided, since no order with opposed spins was tried. DFT often gives a metal weak moments that the real one lacks, so this one's may not be real."]}, "run_times": {"this_property": ["r²SCAN single point with electric field gradients, 2 runs (22 atoms, spin-polarised): 74 s (300 k-points) and 2.0 min (588 k-points) on 16 vCPUs (AMD EPYC).", "r²SCAN single point (22 atoms, 300 k-points, spin-polarised): 90 s on 16 vCPUs (AMD EPYC).", "Together these used 75 vCPU-minutes."]}}